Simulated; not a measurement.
{"formula": "Sn3O4", "space_group": "P4_2/mbc", "property": "point defect", "of": {"defect": "F on O's site", "site": ["O", "8g", 0.3314, 0.8314, 0.25]}, "method": {"name": "r²SCAN supercell at one k-point, searched from several starting structures in PBEsol, corrected for its size, and set against HSE06's band edges", "program": "VASP 6.6.1, with our DFT code for the band edges and the permittivity, and pydefect 0.10.1 for the correction"}, "notes": ["Only the nearest neighbours are listed, so longer bonds may be left out.", "The remaining notes are on the crystal's structure and ground state.", "The gap in r²SCAN is typically 20 to 30% too narrow, by our tests."], "caution": "Some of these results are doubtful; see the notes after them.", "values": {"host_band_gap_eV": 2.35, "stable_charges": [1, -1], "transition_levels": [{"charges": "+1/-1", "above_valence_band_eV": 1.67, "below_conduction_band_eV": 0.68}], "formation_energy_with_fermi_level_at_valence_band_top_eV": {"+1": -0.55, "-1": 2.79}, "formation_energy_with_fermi_level_in_mid_gap_eV": 0.63, "growth_for_these_energies": {"favours_the_defect": "most", "chemical_potentials_from_elements_at_0_K_eV": {"F": -3.62, "O": -2.8}, "in_equilibrium_with": ["the phases into which the crystal would decompose, in its place", "elemental Sn", "solid SnO₂ from the Materials Project", "solid Sn₄OF₆ from the Materials Project"]}}, "structure": {"cell": {"a": 8.678, "c": 6.222}, "sites": [["Sn", "4d", 0, 0.5, 0.25], ["Sn", "8h", 0.1482, 0.1657, 0], ["O", "8g", 0.3314, 0.8314, 0.25], ["O", "8h", 0.1002, 0.6246, 0]], "relaxed_in": "r²SCAN", "starting_structure": "a guess, made by putting other elements into another crystal's structure, and relaxing or resizing it with learned potentials"}, "ground_state": {"method": "r²SCAN", "program": "our DFT code", "energy_above_hull_meV_per_atom": 38, "magnetic_order": "none"}, "notes_on_the_results": {"notes": ["Charges from +1 to −1 were calculated, in a supercell of 56 atoms whose images lie 10.7 Å apart. There, at one mean-value k-point, away from Γ, VASP relaxed 13 defect structures with PBEsol, and then, with r²SCAN, the best at each charge that the defect held. A relaxation stops, often at its first step in the second functional, once it is predicted to gain under 4 meV more in the first or 8 meV in the second, and that gain is counted. One that runs out of steps may have up to 50 meV left. The size correction (after Kumagai and Oba) uses a static permittivity of 11.0 to 14.0 by axis. Of two sites it is on the one that is lowest at a charge of +1, by 0.05 eV in PBEsol. Its other charges were started only there, and on another site its levels may differ.", "Aligned by the mean electrostatic potential, HSE06's valence-band top lies 0.31 eV below r²SCAN's, and its conduction-band bottom 0.21 eV above r²SCAN's, whose gap is 1.84 eV with the supercell's settings. These values leave out spin–orbit coupling, which hardly changes the ground state's gap. Unless it is said below, a deep level stays put while those edges move, so its depth changes by that edge's shift.", "The level (+1/−1) takes more than one electron at once (negative U), and there the charge 0 lies 0.23 eV higher with its electron self-trapped (and its self-interaction taken out).", "At a charge of +1, it has 3 Sn at 2.23 to 2.30 Å, where O had 3 Sn at 2.07 to 2.13 Å. At a charge of −1, it has 2 Sn at 2.14 to 2.32 Å, where O had 3 Sn at 2.07 to 2.13 Å (of which 1 Sn is now 2.97 Å away), and lies 1.4 Å off the site.", "These energies put the crystal 38 meV per atom above its competing phases of other formulas, so it is taken as level with them, which narrows the chemical potentials' range or fixes them.", "The following capture's numbers are only for information, and aren't settled, since one of its two states is never stable. At a charge of 0 the defect can capture a hole from the valence-band top, which frees 1.90 eV. The atoms then move, by 2.9 amu^½ Å in mass-weighted distance, and give 1.26 eV to phonons, so the emission peaks at 0.64 eV. Of that relaxation, 0.23 eV is the correction for the cell's size, mostly for the ions' polarisation beyond it. The motion and its forces are only those within the cell. By the forces that set off that motion, the phonons' mean energy is 50 meV, and so the Huang–Rhys factor is 25. That makes the band 0.59 eV wide at half its height in the cold, and 0.68 eV at 300 K. The two states' parabolas cross 0.08 eV up, which is the classical barrier to capture without light. Any error in HSE06's gap passes into these energies. This capture is at the level (+1/0), 1.90 eV above the valence-band top and 0.46 eV below the conduction-band bottom. That isn't among the levels above, since the state at a charge of 0 misses being stable by 0.23 eV where it comes nearest. In that state the electron traps itself. 38% of its orbital is on one Sn, with 37% in all on four O nearby. The Sn's 5 bonds to O, of 2.03 to 2.06 Å, lengthen by between 0.03 and 0.14 Å, and its bond to F, of 2.23 Å, lengthens by 0.33 Å.", "With the Fermi level at the valence-band top, the formation energy is 1.35 eV at a charge of 0. By these runs that charge is never stable.", "F₂ and O₂ are taken as no richer than at 1000 K and 1 bar, and all else is at 0 K. With the Fermi level less than 0.55 eV above the valence-band top its energy is below zero, so it would form until it had pushed the Fermi level back."], "on_the_method": {"known_error": "Twenty donors' levels were 0.15 eV from measured ones on average, but the seven deeper than 0.1 eV were 0.4 off and the worst 1.4; formation energies were 0.5 eV off for Schottky and Frenkel pairs, nearly all in halides, and a like calculation of neutral oxygen vacancies was 0.8 eV off."}}, "run_times": {"this_property": ["Our DFT code, r²SCAN single point (28 atoms, 24 k-points): 18 s on 4 vCPUs (AMD EPYC).", "Our DFT code, HSE06 single point with band energies (28 atoms, 36 k-points, bands at 1 k-point): 2.6 min on 16 vCPUs (AMD EPYC).", "Our DFT code, r²SCAN single point with band energies (28 atoms, 54 k-points, bands at 4 k-points): 30 s on 4 vCPUs (AMD EPYC).", "Our DFT code, r²SCAN DFPT Γ-point phonons, permittivity and Born charges with their ground state (28 atoms, 45 k-points, further k-points of its own for the field's response): 2.0 min on 16 vCPUs (AMD EPYC).", "pydefect, finite-size charge corrections, 16 runs: 2 to 3 s each on 4 vCPUs, summing to 38 s.", "Its runs, timed or not, include those on the perfect crystal, and any on an element, but not those behind its hull of competing phases."]}}